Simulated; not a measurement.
{"formula": "Pd5In2Sn", "space_group": "I4/mmm", "property": "Mössbauer parameters", "of": {"nucleus": "119Sn"}, "method": {"name": "r²SCAN", "program": "dft", "known_error": "In our tests its isomer shifts missed 27 measured ones by 0.12 mm/s on average, and its splittings were typically a quarter off, and too large for tin(II)."}, "notes": ["The parameters are for atoms at rest. Velocities are for the γ ray of 23.87 keV. The splitting has the sign of eQVzz, for the excited level's tabulated quadrupole moment Q of −132 mb (Stone, IAEA, INDC(NDS)-0833, 2021).", "The isomer shift is against CaSnO₃ or SnO₂, from the density at the nucleus by a straight line that is fitted to the measured shifts of 27 sites. How well it ranks similar crystals hasn't been tested.", "Spin–orbit coupling is left out, which can move the gradients at and beside In and Sn. In our tests it moved some heavy elements' by next to nothing, and Bi's in Bi₂Se₃ by over half."], "values": {"sites": {"Sn": {"isomer_shift_mm_per_s": 1.6, "quadrupole_splitting_mm_per_s": -0.27, "Vzz_1e21_V_per_m2": 3.28, "asymmetry": 0, "Vzz_axis": "along c"}}}, "structure": {"cell": {"a": 4.615, "c": 12.628}, "sites": [["Pd", "2a", 0, 0, 0], ["Pd", "8g", 0, 0.5, 0.1249], ["In", "4e", 0, 0, 0.2403], ["Sn", "2b", 0, 0, 0.5]], "relaxed_in": "r²SCAN", "starting_structure": "a calculated one from the Alexandria database"}, "ground_state": {"method": "r²SCAN", "program": "dft", "energy_above_hull_meV_per_atom": 68, "magnetic_order": "none"}, "notes_on_the_results": {"notes": ["By Löwdin's projections, Sn's valence shell holds 1.34 s and 2.64 p electrons, of which the p orbital along the axis of Vzz holds 0.82 electrons, and the two across it 0.91 each on average. These counts move charge from anions to cations, so they compare only between sites with like neighbours, and to about 0.03 electron. In our tests an imbalance of under 0.2 electron followed the gradient poorly. In a few test crystals an s electron was worth about +3.6 mm/s of shift, and a p electron −0.4."]}, "run_times": {"this_property": ["r²SCAN single point with electric field gradients (8 atoms, 3,087 k-points): 10 s on 16 vCPUs (AMD EPYC).", "r²SCAN single point with electric field gradients (8 atoms, 1,600 k-points): 24 s on 4 vCPUs (AMD EPYC).", "r²SCAN single point (8 atoms, 800 k-points): 24 s on 4 vCPUs (AMD EPYC).", "Together these used 5.9 vCPU-minutes."]}}